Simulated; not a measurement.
{"formula": "Sr2Sn2As2P", "space_group": "C2/m", "property": "Bader charges", "method": {"name": "r²SCAN+rVV10, with Bader's analysis of the density", "program": "our DFT code", "known_error": "In our tests on over 100 crystals, our DFT code's and VASP's mean charges of an element differed by 0.01 e in the median, and by about 0.3 e at most, in perchlorates, where our DFT code's match a calculation with all the electrons."}, "notes": ["A Bader charge is not an oxidation state: in a salt it's usually smaller, and in an alloy it also counts how the atoms share the space.", "Our own script averages the atoms' charges, and gives any maximum of the density on a bond between two like atoms of a non-metal or metalloid to those atoms.", "Electrons between the atoms, as in an electride, count as an atom's unless the density has a maximum there.", "The values leave out spin–orbit coupling."], "values": {"mean_charges_e": {"Sr": 1.46, "Sn": 0.47, "As": -1.22, "P": -1.43}, "mean_basin_volumes_Å3": {"Sr": 20.4, "Sn": 27.2, "As": 36.9, "P": 33.2}}, "structure": {"cell": {"a": 15.058, "b": 4.199, "c": 6.694, "beta": 107.14}, "sites": [["Sr", "4i", 0.3489, 0, 0.8252], ["Sn", "4i", 0.0741, 0, 0.6901], ["As", "4i", 0.3175, 0, 0.3211], ["P", "2a", 0, 0, 0]], "relaxed_in": "r²SCAN+rVV10", "starting_structure": "a calculated one from the Alexandria database"}, "ground_state": {"method": "r²SCAN+rVV10", "program": "our DFT code", "energy_above_hull_meV_per_atom": 63, "magnetic_order": "none"}, "run_times": {"this_property": ["Our DFT code, r²SCAN+rVV10 single point with Bader charges (7 atoms, 450 k-points): 14 s on 16 vCPUs (AMD EPYC)."]}}